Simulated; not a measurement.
{"formula": "PdInSn2", "space_group": "P2_1/m", "property": "plasma frequency and Fermi velocity", "method": {"name": "r²SCAN", "program": "The DFT code and BoltzTraP2 26.3.1", "known_error": "In our tests on 28 metals, its plasma frequencies missed the measured ones by 13% in the median and were mostly too high, most of all in the magnets Fe and FeSn, at 1.7 and 2.6 times the measured."}, "notes": ["BoltzTraP2 interpolated the bands from 6608 irreducible k-points. The sums over the Fermi surface are at 300 K, without spin–orbit coupling. The plasma frequency is Drude's, unscreened. All electrons are taken to have one mean free path λ, which isn't calculated. Correlations that make electrons heavier are left out.", "The remaining notes are on the crystal's structure and ground state.", "r²SCAN puts grey tin, the reference for Sn, about 0.1 eV per atom too far below white tin, the metal (against the real difference in Mehl et al., arXiv:2010.07168). So a metal's formation energy can be about 0.1 eV too high for each Sn atom, as our fit to measured intermetallics also finds, with a wide scatter. That changes its energy above the hull only where elemental Sn is a competing phase."], "values": {"plasma_frequency_eV": 5.84, "rms_fermi_velocity_1e5_m_per_s": 8.64, "resistivity_times_mean_free_path_1e-16_ohm_m2": 13.2, "lowest_plasma_frequency_eV": 5.5, "highest_plasma_frequency_eV": 6.17, "resistivity_times_mean_free_path_along_best_axis_1e-16_ohm_m2": 12.2, "resistivity_times_mean_free_path_along_worst_axis_1e-16_ohm_m2": 13.9}, "structure": {"cell": {"a": 4.252, "b": 8.649, "c": 5.221, "beta": 107.59}, "sites": [["Pd", "2e", 0.2682, 0.25, 0.4603], ["In", "2e", 0.9458, 0.25, 0.8785], ["Sn", "4f", 0.3281, 0.5477, 0.7128]], "relaxed_in": "r²SCAN", "starting_structure": "a calculated one from the Alexandria database"}, "ground_state": {"method": "r²SCAN", "program": "dft", "energy_above_hull_meV_per_atom": 135, "magnetic_order": "none"}, "notes_on_the_results": {"notes": ["The plasma frequency is 6.17 eV at 8° from c, 5.83 at 8° from the normal to the bc plane and 5.50 along b, with a root mean square of 5.84. On their own k-mesh, these sums have 0.40 states per eV and atom at the Fermi level.", "The resistivity times λ is 12.2 × 10⁻¹⁶ Ω m² at 3° from c, 13.5 at 3° from the normal to the bc plane and 13.9 along b, with a harmonic mean of 13.2."]}, "run_times": {"this_property": ["r²SCAN single point with band energies, 13 runs (8 atoms, 240 k-points): from 14 s (bands at 320 k-points) to 59 s (bands at 1,652 k-points) on 16 vCPUs, summing to 6.1 min.", "BoltzTraP2, band interpolation and Boltzmann transport, 4 runs (8 atoms, 6 bands): from 8 s (135 irreducible k-points) to 30 s (2,406 irreducible k-points) on 4 vCPUs (AMD EPYC), summing to 60 s.", "BoltzTraP2, band interpolation and Boltzmann transport (8 atoms, 6 bands, 6,608 irreducible k-points): 2.0 min on 32 vCPUs (AMD EPYC).", "Together these used 2.8 vCPU-hours."]}}